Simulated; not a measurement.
{"material": "monolayer PtSe₂ on NbN(100)", "family": "contacts to monolayer semiconductors", "design": {"channel": "PtSe2", "contact": "NbN", "face": null}, "system": "monolayer PtSe₂ on NbN(100)", "channel": "PtSe₂", "contact": "NbN", "contact_structure": "rock salt", "contact_face": "(100)", "method": "One unstrained sheet on a slab of the contact, relaxed in r²SCAN+rVV10 by our DFT code, with 0.1 eV of Gaussian smearing, from a structure that the learned potential PET-MAD had chosen and relaxed. The free sheet's HSE06 band edges, with spin–orbit shifts from r²SCAN in VASP, are placed by the electrostatic potential at the sheet's innermost atoms. The values are the cells' weighted mean.", "check_against_measurements": {"summary": "Against published spectra of 18 monolayers on clean conductors (such as those of Bruix et al.), hole barriers were 0.20 eV off (root mean square, and 0.64 at worst), and the change from one channel to another 0.13 eV off, while three monolayer transistors' electron barriers (Xing et al. and Liu et al.) were 0.16 to 0.63 eV under the calculated ones. The change from one contact to another is much less sure: in those spectra it was 0.23 eV off, no better than predicting no change (0.20), and in devices, mostly of thicker flakes that were calculated as one sheet, it was 0.34 eV off against 0.42, a gain that rests on one laboratory's series, with only 5 of 14 large calculated changes measured at half their size or more. One more measured contact gave no result, as its relaxation didn't settle. A later comparison, with one spectrum each of MoSSe, WSSe, PtTe₂, phosphorene, arsenene and PbI₂ (such as that of Sakano et al.), was worse: their hole barriers were 0.38 eV off (0.73 for phosphorene), and a change of channel 0.41 eV, against 0.73 for predicting none. Beyond those, only the dichalcogenides of Mo and W, PtSe₂, InSe and GaSe were compared. The other properties, the metallic compounds and most of the other contacts weren't.", "properties": {"electron barrier": {"bar": "missed, with an error of 0.23 eV in a change of contact in spectra, against 0.20 for predicting no change, though it met the bar in devices and, over all the spectra, for a change of channel", "least_change_taken_as_resolved": "0.45 eV"}, "hole barrier": {"bar": "missed, with an error of 0.23 eV in a change of contact in spectra, against 0.20 for predicting no change, though it met the bar in devices and, over all the spectra, for a change of channel", "least_change_taken_as_resolved": "0.45 eV"}}, "failed": {"a barrier's change between two contacts, against spectra": "an error in a change of 0.23 eV, against a bar of 0.40 and 0.20 for predicting no change, though it beat that against devices"}}, "limits": "This is an ideal, clean and static contact to an undoped sheet, unlike a metal that is evaporated straight onto one. The free sheet's edges are moved rigidly, which leaves out the contact's screening of the gap and the mixing of their states. Barriers read from transistors can be far lower. Only pure Fe, Co and Ni have spin, and no charge density wave is looked for, though a contact's free top layer can relax into one. The sheet can shift one thin slab's work function by up to about 0.3 eV.", "caution": "Some of these results are doubtful; see the notes after them.", "definitions": "The electron barrier is the sheet's conduction edge less the Fermi level, and the hole barrier the Fermi level less its valence edge. The spacing is between the two facing planes of atoms. The work of separation parts the two without letting either relax.", "free_sheet": {"structure": "1T", "lattice_A": [3.684, 3.684], "ionisation_energy_eV": 5.874, "electron_affinity_eV": 4.133}, "values": {"electron_barrier_eV": 0.629, "hole_barrier_eV": 1.112, "work_function_of_slab_underside_eV": 3.199, "vacuum_level_change_on_adding_sheet_eV": 1.503, "rigid_work_of_separation_J_per_m2": 1.634, "spacing_between_outer_planes_A": 2.651}, "cells": [{"contact_thickness": "4 planes", "contact_strains": [0.0249, -0.0138], "area_A2": 58.78, "weight": 0.5, "values": {"electron_barrier_eV": 0.545, "hole_barrier_eV": 1.196, "work_function_of_slab_underside_eV": 3.185, "vacuum_level_change_on_adding_sheet_eV": 1.454, "rigid_work_of_separation_J_per_m2": 1.51, "spacing_between_outer_planes_A": 2.65}, "largest_force_eV_per_A": 0.021, "structure_from_learned_potential": {"cell_A": [[0.0, 6.382, 0.0], [-9.211, -3.191, 0.0], [0.0, 0.0, 26.156]], "symbols": ["Pt", "Se", "Se", "Pt", "Se", "Se", "Pt", "Se", "Se", "Pt", "Se", "Se", "Pt", "Se", "Se", "Nb", "Nb", "Nb", "Nb", "Nb", "Nb", "N", "N", "N", "N", "N", "N", "Nb", "Nb", "Nb", "Nb", "Nb", "Nb", "N", "N", "N", "N", "N", "N", "Nb", "Nb", "Nb", "Nb", "Nb", "Nb", "N", "N", "N", "N", "N", "N", "Nb", "Nb", "Nb", "Nb", "Nb", "Nb", "N", "N", "N", "N", "N", "N"], "positions_A": [[-13.499, 2.074, 17.795], [-13.523, 4.215, 19.117], [-11.717, 3.148, 16.471], [-9.82, 2.072, 17.791], [-9.82, 4.19, 19.156], [-8.064, 3.179, 16.458], [-11.659, 5.262, 17.79], [-11.661, 7.382, 19.154], [-9.768, 6.339, 16.473], [-6.133, 2.071, 17.718], [-6.135, 4.163, 19.124], [-4.206, 3.177, 16.454], [-7.981, 5.265, 17.798], [-7.956, 7.408, 19.118], [-6.138, 6.304, 16.46], [0.128, 0.009, 13.706], [-2.936, -0.005, 13.736], [-6.142, -0.038, 13.737], [-0.133, 3.184, 13.736], [-3.218, 3.197, 13.708], [-6.15, 3.196, 13.646], [-7.678, -1.568, 13.864], [-1.548, 1.597, 13.869], [-4.622, 1.56, 13.852], [-7.664, 1.563, 13.851], [-1.525, 4.783, 13.869], [-4.606, 4.817, 13.863], [-7.676, 1.595, 11.714], [-1.535, 4.786, 11.714], [-4.606, 4.786, 11.714], [-7.676, -1.595, 11.714], [-1.535, 1.595, 11.714], [-4.606, 1.595, 11.714], [-6.141, 3.191, 11.496], [0.0, 0.0, 11.496], [-3.07, 0.0, 11.496], [-6.141, 0.0, 11.496], [0.0, 3.191, 11.496], [-3.07, 3.191, 11.496], [-6.141, 0.0, 9.195], [0.0, 3.191, 9.195], [-3.07, 3.191, 9.195], [-6.141, 3.191, 9.195], [0.0, 0.0, 9.195], [-3.07, 0.0, 9.195], [-4.606, 1.595, 9.401], [-7.676, 1.595, 9.401], [-1.535, 4.786, 9.401], [-4.606, -1.595, 9.401], [-7.676, -1.595, 9.401], [-1.535, 1.595, 9.401], [-4.606, -1.595, 7.27], [-7.676, -1.595, 7.27], [-1.535, 1.595, 7.27], [-4.606, 1.595, 7.27], [-7.676, 1.595, 7.27], [-1.535, 4.786, 7.27], [-3.07, 0.0, 7.0], [-6.141, 0.0, 7.0], [0.0, 3.191, 7.0], [-3.07, 3.191, 7.0], [-6.141, 3.191, 7.0], [0.0, 6.382, 7.0]]}, "structure_after_dft": {"cell_A": [[0.0, 6.382, 0.0], [-9.211, -3.191, 0.0], [0.0, 0.0, 26.156]], "symbols": ["Pt", "Se", "Se", "Pt", "Se", "Se", "Pt", "Se", "Se", "Pt", "Se", "Se", "Pt", "Se", "Se", "Nb", "Nb", "Nb", "Nb", "Nb", "Nb", "N", "N", "N", "N", "N", "N", "Nb", "Nb", "Nb", "Nb", "Nb", "Nb", "N", "N", "N", "N", "N", "N", "Nb", "Nb", "Nb", "Nb", "Nb", "Nb", "N", "N", "N", "N", "N", "N", "Nb", "Nb", "Nb", "Nb", "Nb", "Nb", "N", "N", "N", "N", "N", "N"], "positions_A": [[-13.49, 2.065, 17.784], [-13.483, 4.193, 19.128], [-11.686, 3.143, 16.485], [-9.814, 2.065, 17.798], [-9.8, 4.185, 19.152], [-8.058, 3.179, 16.414], [-11.653, 5.256, 17.798], [-11.669, 7.378, 19.152], [-9.782, 6.333, 16.487], [-6.125, 2.05, 17.739], [-6.133, 4.154, 19.104], [-4.208, 3.173, 16.425], [-7.978, 5.258, 17.782], [-7.965, 7.394, 19.119], [-6.127, 6.306, 16.475], [0.225, 0.015, 13.745], [-2.852, -0.018, 13.76], [-6.136, -0.017, 13.758], [-0.213, 3.175, 13.759], [-3.304, 3.207, 13.746], [-6.144, 3.227, 13.679], [-7.687, -1.47, 13.872], [-1.556, 1.595, 13.89], [-4.618, 1.509, 13.855], [-7.664, 1.507, 13.853], [-1.518, 4.779, 13.893], [-4.596, 4.908, 13.876], [-7.676, 1.595, 11.721], [-1.535, 4.786, 11.721], [-4.606, 4.786, 11.721], [-7.676, -1.595, 11.721], [-1.535, 1.595, 11.721], [-4.606, 1.595, 11.721], [-6.141, 3.191, 11.519], [0.0, 0.0, 11.519], [-3.07, 0.0, 11.519], [-6.141, 0.0, 11.519], [0.0, 3.191, 11.519], [-3.07, 3.191, 11.519], [-6.141, 0.0, 9.246], [0.0, 3.191, 9.246], [-3.07, 3.191, 9.246], [-6.141, 3.191, 9.246], [0.0, 0.0, 9.246], [-3.07, 0.0, 9.246], [-4.606, 1.595, 9.42], [-7.676, 1.595, 9.42], [-1.535, 4.786, 9.42], [-4.606, -1.595, 9.42], [-7.676, -1.595, 9.42], [-1.535, 1.595, 9.42], [-4.606, -1.595, 7.302], [-7.676, -1.595, 7.302], [-1.535, 1.595, 7.302], [-4.606, 1.595, 7.302], [-7.676, 1.595, 7.302], [-1.535, 4.786, 7.302], [-3.07, 0.0, 6.971], [-6.141, 0.0, 6.971], [0.0, 3.191, 6.971], [-3.07, 3.191, 6.971], [-6.141, 3.191, 6.971], [0.0, 6.382, 6.971]]}}, {"contact_thickness": "5 planes", "contact_strains": [0.0249, -0.0138], "area_A2": 58.78, "weight": 0.5, "values": {"electron_barrier_eV": 0.713, "hole_barrier_eV": 1.029, "work_function_of_slab_underside_eV": 3.214, "vacuum_level_change_on_adding_sheet_eV": 1.553, "rigid_work_of_separation_J_per_m2": 1.759, "spacing_between_outer_planes_A": 2.653}, "largest_force_eV_per_A": 0.016, "structure_from_learned_potential": {"cell_A": [[0.0, 6.382, 0.0], [-9.211, -3.191, 0.0], [0.0, 0.0, 28.321]], "symbols": ["Pt", "Se", "Se", "Pt", "Se", "Se", "Pt", "Se", "Se", "Pt", "Se", "Se", "Pt", "Se", "Se", "Nb", "Nb", "Nb", "Nb", "Nb", "Nb", "N", "N", "N", "N", "N", "N", "Nb", "Nb", "Nb", "Nb", "Nb", "Nb", "N", "N", "N", "N", "N", "N", "Nb", "Nb", "Nb", "Nb", "Nb", "Nb", "N", "N", "N", "N", "N", "N", "Nb", "Nb", "Nb", "Nb", "Nb", "Nb", "N", "N", "N", "N", "N", "N", "Nb", "Nb", "Nb", "Nb", "Nb", "Nb", "N", "N", "N", "N", "N", "N"], "positions_A": [[-7.691, 5.258, 19.986], [-7.688, 7.397, 21.304], [-5.886, 6.307, 18.637], [-4.006, 5.252, 19.96], [-4.017, 7.381, 21.3], [-2.232, 6.337, 18.629], [-5.856, 8.44, 19.929], [-5.846, 10.544, 21.319], [-3.94, 9.53, 18.628], [-0.312, 5.25, 19.934], [-0.324, 7.354, 21.321], [1.514, 6.377, 18.624], [-2.163, 8.443, 19.96], [-2.153, 10.572, 21.303], [-0.285, 9.5, 18.638], [0.025, 0.009, 15.89], [-2.818, -0.005, 15.963], [-6.087, -0.033, 15.969], [-0.048, 3.156, 15.968], [-3.32, 3.187, 15.964], [-6.164, 3.193, 15.888], [-7.671, -1.594, 15.976], [-1.539, 1.644, 15.998], [-4.618, 1.536, 15.988], [-7.674, 1.588, 15.958], [-1.513, 4.727, 15.987], [-4.595, 4.835, 16.0], [-7.676, 1.595, 13.76], [-1.535, 4.786, 13.76], [-4.606, 4.786, 13.76], [-7.676, -1.595, 13.76], [-1.535, 1.595, 13.76], [-4.606, 1.595, 13.76], [-6.141, 3.191, 13.866], [0.0, 0.0, 13.866], [-3.07, 0.0, 13.866], [-6.141, 0.0, 13.866], [0.0, 3.191, 13.866], [-3.07, 3.191, 13.866], [-6.141, 0.0, 11.714], [0.0, 3.191, 11.714], [-3.07, 3.191, 11.714], [-6.141, 3.191, 11.714], [0.0, 0.0, 11.714], [-3.07, 0.0, 11.714], [-4.606, 1.595, 11.471], [-7.676, 1.595, 11.471], [-1.535, 4.786, 11.471], [-4.606, -1.595, 11.471], [-7.676, -1.595, 11.471], [-1.535, 1.595, 11.471], [-4.606, -1.595, 9.198], [-7.676, -1.595, 9.198], [-1.535, 1.595, 9.198], [-4.606, 1.595, 9.198], [-7.676, 1.595, 9.198], [-1.535, 4.786, 9.198], [-3.07, 0.0, 9.435], [-6.141, 0.0, 9.435], [0.0, 3.191, 9.435], [-3.07, 3.191, 9.435], [-6.141, 3.191, 9.435], [0.0, 6.382, 9.435], [-3.07, 3.191, 7.283], [-6.141, 3.191, 7.283], [0.0, 0.0, 7.283], [-3.07, 0.0, 7.283], [-6.141, 0.0, 7.283], [0.0, 3.191, 7.283], [-1.535, 4.786, 7.0], [-4.606, -1.595, 7.0], [-7.676, -1.595, 7.0], [-1.535, 1.595, 7.0], [-4.606, 1.595, 7.0], [-7.676, 1.595, 7.0]]}, "structure_after_dft": {"cell_A": [[0.0, 6.382, 0.0], [-9.211, -3.191, 0.0], [0.0, 0.0, 28.321]], "symbols": ["Pt", "Se", "Se", "Pt", "Se", "Se", "Pt", "Se", "Se", "Pt", "Se", "Se", "Pt", "Se", "Se", "Nb", "Nb", "Nb", "Nb", "Nb", "Nb", "N", "N", "N", "N", "N", "N", "Nb", "Nb", "Nb", "Nb", "Nb", "Nb", "N", "N", "N", "N", "N", "N", "Nb", "Nb", "Nb", "Nb", "Nb", "Nb", "N", "N", "N", "N", "N", "N", "Nb", "Nb", "Nb", "Nb", "Nb", "Nb", "N", "N", "N", "N", "N", "N", "Nb", "Nb", "Nb", "Nb", "Nb", "Nb", "N", "N", "N", "N", "N", "N"], "positions_A": [[-7.684, 5.214, 19.966], [-7.681, 7.332, 21.315], [-5.864, 6.269, 18.655], [-4.01, 5.209, 20.0], [-3.998, 7.336, 21.329], [-2.215, 6.296, 18.655], [-5.867, 8.385, 19.956], [-5.873, 10.484, 21.32], [-3.941, 9.484, 18.655], [-0.289, 5.196, 19.958], [-0.284, 7.295, 21.323], [1.527, 6.354, 18.547], [-2.146, 8.399, 20.002], [-2.158, 10.528, 21.328], [-0.291, 9.462, 18.657], [-0.015, 0.006, 15.946], [-2.772, -0.012, 16.036], [-6.026, -0.093, 15.994], [-0.121, 3.109, 15.995], [-3.373, 3.18, 16.035], [-6.131, 3.208, 15.945], [-7.682, -1.528, 15.942], [-1.58, 1.679, 16.0], [-4.634, 1.502, 15.98], [-7.675, 1.562, 15.904], [-1.513, 4.69, 15.985], [-4.562, 4.869, 16.005], [-7.676, 1.595, 13.747], [-1.535, 4.786, 13.747], [-4.606, 4.786, 13.747], [-7.676, -1.595, 13.747], [-1.535, 1.595, 13.747], [-4.606, 1.595, 13.747], [-6.141, 3.191, 13.882], [0.0, 0.0, 13.882], [-3.07, 0.0, 13.882], [-6.141, 0.0, 13.882], [0.0, 3.191, 13.882], [-3.07, 3.191, 13.882], [-6.141, 0.0, 11.712], [0.0, 3.191, 11.712], [-3.07, 3.191, 11.712], [-6.141, 3.191, 11.712], [0.0, 0.0, 11.712], [-3.07, 0.0, 11.712], [-4.606, 1.595, 11.47], [-7.676, 1.595, 11.47], [-1.535, 4.786, 11.47], [-4.606, -1.595, 11.47], [-7.676, -1.595, 11.47], [-1.535, 1.595, 11.47], [-4.606, -1.595, 9.235], [-7.676, -1.595, 9.235], [-1.535, 1.595, 9.235], [-4.606, 1.595, 9.235], [-7.676, 1.595, 9.235], [-1.535, 4.786, 9.235], [-3.07, 0.0, 9.43], [-6.141, 0.0, 9.43], [0.0, 3.191, 9.43], [-3.07, 3.191, 9.43], [-6.141, 3.191, 9.43], [0.0, 6.382, 9.43], [-3.07, 3.191, 7.299], [-6.141, 3.191, 7.299], [0.0, 0.0, 7.299], [-3.07, 0.0, 7.299], [-6.141, 0.0, 7.299], [0.0, 3.191, 7.299], [-1.535, 4.786, 6.958], [-4.606, -1.595, 6.958], [-7.676, -1.595, 6.958], [-1.535, 1.595, 6.958], [-4.606, 1.595, 6.958], [-7.676, 1.595, 6.958]]}}], "notes_on_the_results": {"notes": ["the sheet is chemically bound, by over 1 J/m², so mixed states may lie in its gap, and the barriers only say where the free sheet's edges would lie"]}, "run_times": ["starting structure from the learned potential PET-MAD, 2 runs (63 to 75 atoms): 33 to 46 s each on 16 vCPUs (AMD EPYC, Intel Xeon).", "r²SCAN+rVV10 relaxation in our DFT code, 2 runs (63 to 75 atoms): 259 to 414 s each on 16 vCPUs (AMD EPYC).", "r²SCAN+rVV10 single point in our DFT code (63 atoms): 134 s on 16 vCPUs (AMD EPYC).", "r²SCAN+rVV10 single points on the whole and its two parts in our DFT code, 2 runs (63 to 75 atoms): 110 to 111 s each on 16 vCPUs (AMD EPYC).", "r²SCAN+rVV10 single point in our DFT code (75 atoms): 79 s on 60 vCPUs (AMD EPYC)."]}